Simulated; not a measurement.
{"formula": "AlH3", "space_group": "Cmcm", "property": "lattice thermal conductivity", "of": {"temperature_K": 300}, "method": {"name": "the phonons' Boltzmann equation with three-phonon, four-phonon and isotope scattering, and wave-like tunnelling between branches, on forces from r²SCAN", "program": "The DFT code, phono3py 4.13 and FourPhonon 1.3, with our own scripts for the force constants", "known_error": "In our test of r²SCAN near 300 K on 44 crystals that are bonded in three dimensions, it lay typically 13% above single crystals' measured values and 50% above polycrystals', and one in ten was off by a factor of 2. None of those was a metal or a magnet, or held hydrogen."}, "notes": ["The conductivity is a mean over directions, for the perfect lattice as it is at 0 K, whether or not that survives to this temperature.", "The force constants were fitted to the forces in 58 randomly displaced supercells, with Born charges found by perturbation theory with r²SCAN.", "The strongest bonds set the cubic forces' share, which says little of a loosely held atom.", "The carriers' medians are weighted by the heat that each mode carries, and that of the free path needn't be the product of the other two. These medians follow whichever modes still carry the heat, so more scattering can raise them.", "Branches are counted from the lowest at each wavevector.", "The phonons' mesh has 294 wavevectors, and a listed mode's share of the heat is that of all its equivalent wavevectors together. The modes nearest Γ also stand for the longer waves that the mesh misses, so their shares, and those of the lowest frequencies, depend on the mesh.", "Tunnelling between branches is in the conductivity, and is left out of the shares of the heat and of the medians.", "The grains' walls are taken to scatter every phonon. The values by axis within one grain include tunnelling.", "Hydrogen's zero-point motion is large, and its effect on the force constants is left out. In our test, r²SCAN gave LiH 1.5 times its measured conductivity, and NaH 3 times a pressed pellet's.", "An element's sites are numbered in the order in which the structure lists them.", "Wavevectors q are in the reciprocal axes of the conventional cell.", "The remaining notes are on the crystal's structure and ground state.", "The gap in r²SCAN is typically 20 to 30% too narrow, by our tests."], "values": {"conductivity_W_per_m_K": 43, "conductivity_by_axis_W_per_m_K": {"a": 40, "b": 34, "c": 56}, "isotopically_pure_conductivity_W_per_m_K": 43, "conductivity_in_100_nm_grains_W_per_m_K": 22, "conductivity_by_axis_within_one_100_nm_grain_W_per_m_K": {"a": 20, "b": 17, "c": 30}, "frequency_below_which_heat_is_carried_in_100_nm_grains_cm-1": {"50%": 168, "90%": 282}, "percent_of_heat_by_the_lowest_three_branches_in_100_nm_grains": 49, "lattice_thermal_diffusivity_mm2_per_s": 26, "isochoric_heat_capacity_MJ_per_m3_K": 1.66, "heat_carriers": {"median_free_path_nm": 77, "median_speed_km_per_s": 4.7, "median_lifetime_ps": 17, "percent_of_heat_capacity_that_carries_half_the_heat": 3.5}, "frequency_below_which_heat_is_carried_cm-1": {"50%": 129, "90%": 243}, "percent_of_heat_by_frequency_cm-1": {"0 to 50": 9, "50 to 100": 24, "100 to 150": 24, "150 to 200": 19, "200 to 250": 15, "250 to 300": 5, "over 300": 4}, "percent_of_heat_by_branch": {"1": 23, "2": 22, "3": 19, "4": 6, "5": 4, "6": 3, "7 to 72": 23}, "modes_that_carry_the_most_heat": [{"branch": 1, "at": "q = (0, 0, 1/7)", "equivalent_wavevectors": 2, "frequency_cm-1": 34, "speed_km_per_s": 4.6, "lifetime_ps": 280, "percent_of_heat": 2.5}, {"branch": 2, "at": "q = (0, 0, 1/7)", "equivalent_wavevectors": 2, "frequency_cm-1": 36, "speed_km_per_s": 4.8, "lifetime_ps": 210, "percent_of_heat": 2.1}, {"branch": 3, "at": "q = (1/7, 1/3, 1/7)", "equivalent_wavevectors": 8, "frequency_cm-1": 112, "speed_km_per_s": 7.0, "lifetime_ps": 25, "percent_of_heat": 2.0}, {"branch": 2, "at": "q = (1/7, 1/3, 1/7)", "equivalent_wavevectors": 8, "frequency_cm-1": 88, "speed_km_per_s": 6.9, "lifetime_ps": 25, "percent_of_heat": 1.9}, {"branch": 1, "at": "q = (1/7, 0, 0)", "equivalent_wavevectors": 2, "frequency_cm-1": 35, "speed_km_per_s": 4.6, "lifetime_ps": 200, "percent_of_heat": 1.9}, {"branch": 1, "at": "q = (0, 1/3, 0)", "equivalent_wavevectors": 2, "frequency_cm-1": 49, "speed_km_per_s": 4.7, "lifetime_ps": 130, "percent_of_heat": 1.8}, {"branch": 3, "at": "q = (1/7, 0, 1/7)", "equivalent_wavevectors": 4, "frequency_cm-1": 81, "speed_km_per_s": 7.6, "lifetime_ps": 37, "percent_of_heat": 1.7}, {"branch": 1, "at": "q = (1/7, 1/3, 0)", "equivalent_wavevectors": 4, "frequency_cm-1": 59, "speed_km_per_s": 4.4, "lifetime_ps": 87, "percent_of_heat": 1.6}], "heat_capacity_weighted_anharmonic_linewidth_percent_of_frequency": 0.99, "cubic_forces_at_classical_thermal_displacements_percent_of_harmonic": 19, "four_phonon_percent_of_heat_carrying_phonons_scattering": 5, "tunnelling_percent_of_conductivity": 1}, "structure": {"cell": {"a": 6.475, "b": 11.053, "c": 6.55}, "sites": [["Al", "4a", 0, 0, 0], ["Al", "8d", 0.25, 0.25, 0], ["H", "4c", 0, 0.0436, 0.25], ["H", "8f", 0, 0.2858, 0.0554], ["H", "8g", 0.2064, 0.7143, 0.25], ["H", "16h", 0.1907, 0.1024, 0.5499]], "relaxed_in": "r²SCAN", "starting_structure": "a calculated one from the Materials Project"}, "ground_state": {"method": "r²SCAN", "program": "dft", "energy_above_hull_meV_per_atom": 0, "magnetic_order": "none"}, "notes_on_the_results": {"notes": ["The conductivity would be 5% higher without four-phonon scattering, and unchanged in the relaxation-time approximation.", "Our own correction for the longest sound waves, which phono3py's mesh samples poorly, gives 11% of the conductivity.", "By the fitted force constants, the lowest optical mode at Γ is 149 cm⁻¹, moving the atoms mostly along a, with 95% of its kinetic energy on Al (65% on Al2 and 30% on Al1); and the lowest mode of the waves that double the cell, at q = (1/2, 1/2, 0), is 86 cm⁻¹, with 90% of its kinetic energy on Al (45% on Al1 and 45% on Al2) and 10% on H. A mode can be low because its atoms are heavy, so these shares needn't show which atom is held most loosely.", "A separate calculation of its harmonic spectrum, by frozen waves, found no imaginary mode at its own wavevectors."]}, "run_times": {"this_property": ["Drawing of randomly displaced supercells: 3 s on 4 vCPUs (Intel Xeon).", "r²SCAN single point, 62 runs: from 5 s (72 atoms, 2×2×2 k-mesh) to 11 s (72 atoms, 3×3×3 k-mesh) on 16 vCPUs, summing to 7.4 min.", "r²SCAN DFPT permittivity and Born charges with their ground state (24 atoms, 36 k-points, further k-points of its own for the field's response): 9 s on 16 vCPUs (AMD EPYC).", "phono3py and FourPhonon, phonon Boltzmann transport with three-phonon scattering and randomly sampled four-phonon processes, after a fit of force constants to given forces (24 atoms, 294 three-phonon q-points): 4.6 min on 16 vCPUs (AMD EPYC).", "Together these used 3.2 vCPU-hours."]}}